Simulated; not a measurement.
{"formula": "LuIrSn", "space_group": "P-62m", "property": "orbital make-up of the electronic states", "method": {"name": "r²SCAN, with Löwdin's projections of the states", "program": "our DFT code", "known_error": "In our tests on 61 crystals, our DFT code and VASP agreed within 0.05 eV on a centre and 1 point on a share nine times in ten, but another choice of orbitals often changes a share by 10 to 60% of itself, and typically moves a centre by 0.1 eV, or by 0.3 for an early metal's d and 0.7 for a metal's p."}, "notes": ["Our DFT code projects the states on free atoms' orbitals, made orthogonal by Löwdin's method, and our own script averages over energy, so counts and shares are approximate.", "A shell's centre is the mean energy of the middle 80% of its filled states, over all its element's atoms, and its marks are the means around their 10% and 90% points. Its count includes its share of the bonds, so a formally empty shell has one too.", "Energies are from the Fermi level, and states are counted down to −12 eV, or −17 for Lu 5d, Sn 5s and Sn 5p. A shell may have gaps between its marks, so its centre is a mean and needn't be a level. Weight in a distant band can pull a mark far out, and the centre too.", "Densities of states are of both spins, and are converged to about 5%, except beside narrow peaks and in dips. Those at the Fermi level are averaged over about 0.1 eV, so beside a steep edge they take in its tail.", "The rest of the states lies in shells that aren't named, such as most elements' outer s, or in no orbital, as between the atoms. Most metals' empty p shells aren't projected on, so their neighbours' counts and shares take in part of that weight.", "The d shell of Lu is wide enough to take in part of the neighbours' states, so its weight in the filled states and at the Fermi level can be too high.", "r²SCAN puts Lu's filled 4f levels too high, so their centre is too shallow.", "These states are calculated without spin–orbit coupling, which would split Ir 5d, Lu 4f and Sn 5p."], "caution": "The crystal's structure or ground state is in some doubt; see the notes after the results.", "structure": {"cell": {"a": 7.453, "c": 3.782}, "sites": [["Lu", "3f", 0.4023, 0, 0], ["Ir", "1a", 0, 0, 0], ["Ir", "2d", "1/3", "2/3", 0.5], ["Sn", "3g", 0.7354, 0, 0.5]], "relaxed_in": "r²SCAN", "starting_structure": "a calculated one from the Materials Project"}, "values": {"filled_shells": {"Lu 5d": {"electrons_per_atom": 2.2, "centre_eV": -2.88, "lower_mark_eV": -7.1, "upper_mark_eV": -0.4}, "Lu 4f": {"electrons_per_atom": 14.0, "centre_eV": -4.68, "lower_mark_eV": -4.7, "upper_mark_eV": -4.6}, "Ir 5d": {"electrons_per_atom": 8.1, "centre_eV": -2.57, "lower_mark_eV": -4.3, "upper_mark_eV": -1.1}, "Sn 5s": {"electrons_per_atom": 1.3, "centre_eV": -8.08, "lower_mark_eV": -9.9, "upper_mark_eV": -3.3}, "Sn 5p": {"electrons_per_atom": 2.8, "centre_eV": -3.36, "lower_mark_eV": -6.1, "upper_mark_eV": -0.5}}, "states_at_the_fermi_level_per_eV_per_atom": 0.56, "mean_states_per_eV_per_atom_in_ranges_from_the_fermi_level": {"−1.5 to 0 eV": 0.61, "−0.3 to 0 eV": 0.59, "0 to 0.3 eV": 0.47, "0 to 1.5 eV": 0.31}, "shares_at_the_fermi_level_percent": {"Lu 5d": 33, "Ir 5d": 28, "Sn 5p": 28, "Sn 5s": 1, "the rest": 9}, "states_at_the_fermi_level_per_eV_per_atom_of_its_element": {"Lu 5d": 0.56, "Lu 4f": 0.005, "Ir 5d": 0.48, "Sn 5s": 0.016, "Sn 5p": 0.48}}, "ground_state": {"method": "r²SCAN", "program": "our DFT code", "energy_above_hull_meV_per_atom": 0, "magnetic_order": "none"}, "notes_on_the_results": {"notes": ["Within 1.5 eV of the Fermi level the density of states, per eV and atom and averaged over about 0.1 eV, is highest (0.70) at −1.30 eV. Within 1.5 eV of the Fermi level it is lowest (0.15) at +1.10 eV.", "The remaining notes are on the crystal's structure and ground state.", "Learned potentials relaxed some other structures of this formula and put them higher, and DFT didn't calculate them, so one may still be lower."]}, "run_times": {"this_property": ["Our DFT code, r²SCAN single point with density of states (9 atoms, 324 k-points, 1,700-point k-mesh for the density of states): 1.7 min on 4 vCPUs (AMD EPYC)."]}}